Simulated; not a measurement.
{"formula": "MnCrO4", "space_group": "Cmcm", "property": "surface energy and band edges", "of": {"face": "(0 1 1)", "termination": "4 O, with Cr at 0.53 Å beneath it as cut"}, "method": {"name": "r²SCAN+U (U = 1.7 eV on Mn and 1 eV on Cr) on a slab, with HSE06 for the band edges that are marked so", "program": "dft", "known_error": "Magnets with a gap are untested, and on ten faces of other crystals ionisation energies were on average 0.8 eV too low in r²SCAN and 0.4 eV off in HSE06, and up to 1.7 and 1.1 too low. No slab in those tests had a U."}, "notes": ["The slab was started in the crystal's magnetic order, and no other was tried at the face.", "The moments are sizes, for each element's outermost atoms, however deep those lie. Each is within a sphere whose radius is about 0.4 of its atom's shortest bond, so a change in that bond at the face changes the value by that alone.", "The cut breaks 10.2 Mn–O (2.08 to 2.16 Å) bonds per nm², for the two new faces together.", "With a U, the d or f electrons at a face may have several states, and no other was sought.", "The slab is bare and stoichiometric. A learned potential (PET-OMat) chose its cut and starting positions, from which r²SCAN+U relaxed it, with its middle held. A reconstruction may have been missed.", "The remaining notes are on the crystal's structure and ground state.", "A real form can lie above another if it is made at high pressure or temperature. DFT can also misrank two forms, as r²SCAN puts rutile above anatase, and hcp Co above bcc.", "In our tests on oxides, the gap in r²SCAN with a U missed measured ones by 0.5 eV on average, and was about as often too wide as too narrow.", "r²SCAN+U can choose the wrong magnetic order, or give one to a crystal that really has none."], "caution": "The crystal's structure or ground state is in some doubt; see the notes after the results.", "values": {"surface_energy_J_per_m2": 0.49, "ionisation_energy_eV": 6.53, "electron_affinity_eV": 5.88, "ionisation_energy_hse06_eV": 7.03, "electron_affinity_hse06_eV": 5.62, "gap_at_face_eV": 0.65, "tensile_surface_stress_averaged_over_directions_N_per_m": 0.3, "outer_atoms_move_out_from_slab_middle_A": {"O": {"least": -0.08, "greatest": 0.21}}, "moment_within_spheres_of_topmost_atoms_μB": {"Cr": 0.25, "Mn": 3.96}, "their_moment_within_spheres_in_the_crystal_μB": {"Cr": 0.32, "Mn": 4.06}}, "structure": {"cell": {"a": 5.571, "b": 8.365, "c": 6.519}, "sites": [["Mn", "4a", 0, 0, 0], ["Cr", "4c", 0, 0.3584, 0.25], ["O", "8f", 0, 0.2456, 0.0475], ["O", "8g", 0.2502, 0.4713, 0.25]], "relaxed_in": "r²SCAN+U (U = 1.7 eV on Mn and 1 eV on Cr)", "starting_structure": "a measured one from the Crystallography Open Database", "slab": {"atoms": 72, "thickness_A": 15.4, "surface_cell": {"a": 5.57, "b": 10.61, "gamma": 90.0}}}, "ground_state": {"method": "r²SCAN+U", "program": "dft", "energy_above_hull_meV_per_atom": 68, "magnetic_order": "ferromagnetic"}, "notes_on_the_results": {"notes": ["The remaining notes are on the crystal's structure and ground state.", "Another structure of this formula, one built by analogy with a form of MnMoO₄, in space group P2/c, lies 22 meV per atom below the crystal.", "The gap depends on the magnetic order: on the k-points of the final runs in r²SCAN+U, an order with opposed spins at +1.7 meV per Mn has a gap about 0.9 eV wider than the given order's."]}, "run_times": {"this_property": ["The learned potential PET-OMat, first guess at the structure, which DFT may not use (12 atoms): 13 s on 4 vCPUs (Intel Xeon).", "The learned potential PET-OMat, screening and relaxations of candidate slabs, 3 runs (at most 96 atoms): from 93 s (1 face) to 6.5 min (13 faces) on 16 vCPUs, summing to 9.9 min.", "r²SCAN+U relaxation in a fixed cell, 8 runs (spin-polarised, cell with vacuum): from 70 s (48 atoms, 12 k-points, 5 steps) to 3.6 min (72 atoms, 12 k-points, 5 steps) on 16 vCPUs (Intel Xeon), summing to 17 min.", "r²SCAN+U single point, 12 runs (spin-polarised, cell with vacuum): from 26 s (36 atoms, 12 k-points) to 2.1 min (48 atoms, 18 k-points) on 16 vCPUs (Intel Xeon), summing to 16 min.", "r²SCAN+U single point, 3 runs (12 atoms, spin-polarised): from 59 s (240 k-points) to 79 s (252 k-points) on 4 vCPUs (Intel Xeon), summing to 3.6 min.", "r²SCAN+U single point with band energies, 4 runs (spin-polarised, cell with vacuum): from 2.6 min (60 atoms, 30 k-points, bands at 22 k-points) to 4.5 min (72 atoms, 18 k-points, bands at 22 k-points) on 16 vCPUs (Intel Xeon), summing to 15 min.", "r²SCAN+U single point with band energies, 2 runs (12 atoms, bands at 1 k-point, spin-polarised): 23 s (48 k-points) and 39 s (180 k-points) on 4 vCPUs (Intel Xeon).", "HSE06 single point, 5 runs (spin-polarised): from 36 s (12 atoms, 48 k-points) to 8.1 min (48 atoms, 8 k-points, cell with vacuum) on 16 vCPUs (Intel Xeon), summing to 26 min.", "Together these used 23 vCPU-hours.", "These runs were for 4 cuts of its faces together."]}}